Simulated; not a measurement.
{"stack_from_the_bottom_up": "Ir(111) | 4 atomic planes of TaC(001) | Ir(111)", "subject": "The electrical resistance and the adhesion of a thin crystalline layer between two conductors, as at the floor of a via in a chip's wiring.", "series": ["Conductors on both sides of 4 atomic planes of TaC(001) (what changes is the conductor, and with it the match of the lattices)", "Liners between two crystals of Ir(111) (what changes is the liner, which is one sheet, a film of about 1 nm, or a few such films)"], "method": {"structure": "Plane-wave PAW r²SCAN in our DFT code, at 0 K, with a smooth cutoff centred on 570 eV and no spin–orbit coupling. The slab has 220 atoms and 97 Å², with vacuum beyond it and a dipole correction. Its crystals share one plane lattice, at which each bulk was relaxed along the normal. Each lead's outer planes keep that bulk's spacing, and the upper ones move as one block. The rest was relaxed with 10 k-points in the plane and 0.2 eV of Gaussian smearing, without spin.", "search": "The learned potentials PET-MAD-XS and PET-MAD proposed forms, in 405 relaxations and short anneals. Those varied each crystal's translation and twin, and the number of each lead's atoms at its face (by whole formula units), which come from or go to its bulk. 2 of 2 independent searches ended within 0.01 J/m² of PET-MAD's lowest. r²SCAN relaxed 6 forms, and a further search followed. It held a lead's face at a fixed, different count of atoms, in 20 separate runs on the same potentials, with 930 relaxations and anneals in all. Added atoms could reach further out by their own volume, but forms whose first layers mixed were set aside. Searches like the first, with that room, went on from its lowest forms for 360 more. r²SCAN relaxed 23 new forms, and the lowest of all that kept both leads' crystals whole is given. The faces, their terminations and orientation, and the repeat were chosen, and not searched. The interfaces were kept sharp, so mixing and reaction weren't tried.", "resistance": "Landauer transmission at zero bias between two semi-infinite perfect crystals, from plane-wave PAW DFT in our DFT code, in r²SCAN, PBEsol and LAK (the meta-GGA of Lebeda, Aschebrock and Kümmel), all on one structure. The junction's potential comes from a slab of 370 atoms, with about 15 Å or more of each crystal, k-points that span 38 Å or more, a Gaussian smearing of 0.1 eV and no search for lower electronic states. Each crystal's potential comes from a bulk run of its own. The plane waves fade out smoothly around 570 eV in r²SCAN, 390 eV in PBEsol and 570 eV in LAK. The conductance per area, G, is averaged over the electrons' energies at 300 K, with the atoms at rest, and is summed over 52 inequivalent k-points in r²SCAN, on a fixed mesh of 10×10. With G₁ and G₂ the perfect crystals' ballistic conductances, the specific resistance is 1/G − (1/G₁ + 1/G₂)/2, a formula that takes the arriving electrons' directions to be randomised. 1 fΩ m² is 10⁻¹⁵ Ω m².", "adhesion": "The work of adhesion parts two materials. A bare lead is left with a perfect, pure face, for which any atoms come from or go to its bulk, and a film stays on its other side. The stack has the same layers from both ends, so only its upper side was parted. Each half keeps the stack's plane lattice, and was shaken and relaxed by r²SCAN, with no search for reconstructions. The energies are single points with 18 k-points and 0.15 eV of smearing, extrapolated to none, each with a search for lower electronic states, which tries other magnetic orders in r²SCAN only. PBEsol and RPBE use r²SCAN's structures, scaled evenly to their own mean volume of the two leads."}, "checks_and_errors": {"resistance": "This method missed its lab check. On sharp joins of 27 pairs of elemental metals, the main method differed from the resistances measured in cold, mostly sputtered multilayers by a factor of 1.8 on average, with 16 too high, and several off by over threefold. A magnet counted by a quarter of the sum of its two spins' resistances. Without the 4 pairs that mix most in those samples the mean factor was 1.6. Where two pairs' measurements differ by over 75%, it ordered them rightly 83% of the time. Through a layer of h-BN it was many orders of magnitude under the one measurement, whose transferred sheet may not have been in clean contact. We found no usable measurement for a conducting liner, a residue or a compound's join. As a second code, SIESTA with TBtrans repeated 88 of our smaller junctions in PBEsol, on the same structures and by the same formula. Of those, 53 had a liner or residue, and 81 were drawn at random. It gave no result on 2 more. It hadn't finished 2 more. Our DFT code's whole resistance differed from SIESTA's by a median 1.9%, and by at most 17%.", "adhesion": "Works of adhesion missed our lab check, on 12 similar pairs, nearly all with Cu. Clean cells at 0 K differed from the measurements, most of which were made hot, by 99% of their size on average (10 too high).", "our_tests_of_these_stacks": "In 12 stacks, longer leads with refined k-points moved the resistance by under 4%, but by 9% through graphene. In eight, denser k-points moved the work by under 1%. Relaxing 4 Å more of each lead moved the work by up to 3%, and the resistance by up to 4% in six joins and by 5, 9 and 21% through three crystalline films. In 11 such stacks drawn at random, a search of twice the effort from another seed found a form over 0.01 J/m² lower once, by 0.08 J/m². The match matters more: Mo(001) | TiN(001) | Mo(001) had about three times the resistance and twice the adhesion with Mo[100] along TiN[110], atom for atom, as with their cube axes aligned, at 8:9 cells.", "limits": "The film has no vacancies or grain boundaries, and its atoms are at rest, so it lacks a real film's own resistivity, and its resistance needn't rise with its thickness. A real liner is often amorphous, off its formula or oxidised. A small repeat has no widely spaced misfit dislocations, and fixes the crystals' orientation and strain."}, "layers_in_r²SCAN": {"lower Ir": {"crystal": "fcc", "surface_cells": 15, "principal_strains_in_the_plane_percent": [1.3, 0.0], "strain_along_the_normal_percent": -0.3}, "TaC": {"crystal": "rock salt", "surface_cells": 10, "principal_strains_in_the_plane_percent": [0.1, -2.4], "height_from_its_lowest_atom_to_its_highest_A": 6.79, "mean_and_largest_distance_of_an_atom_from_its_crystal's_site_A": [0.05, 0.23], "least_angle_between_its_closest_rows_of_metal_atoms_and_those_of_the_crystal_below_deg": 4}, "upper Ir": {"crystal": "fcc", "surface_cells": 15, "principal_strains_in_the_plane_percent": [1.3, 0.0], "strain_along_the_normal_percent": -0.3, "least_angle_between_its_closest_rows_of_metal_atoms_and_those_of_the_crystal_below_deg": 4, "orientation": "the lower lead's"}, "atoms_added_to_the_lower_and_the_upper_lead's_perfect_face": [-5, -5]}, "resistance": {"by_method": {"r²SCAN": {"specific_resistance_fOhm_m2": 2.68, "conductance_per_fOhm_m2": 0.3116, "perfect_crystal's_ballistic_conductance_per_fOhm_m2": 1.88, "percent_of_channels_reflected": 83.4, "change_in_the_resistance_on_every_other_k_point_percent": -0.7}, "PBEsol": {"specific_resistance_fOhm_m2": 2.62, "conductance_per_fOhm_m2": 0.3173, "perfect_crystal's_ballistic_conductance_per_fOhm_m2": 1.9, "percent_of_channels_reflected": 83.3, "change_in_the_resistance_on_every_other_k_point_percent": -0.5}, "LAK": {"specific_resistance_fOhm_m2": 2.71, "conductance_per_fOhm_m2": 0.3076, "perfect_crystal's_ballistic_conductance_per_fOhm_m2": 1.85, "percent_of_channels_reflected": 83.3, "change_in_the_resistance_on_every_other_k_point_percent": 0.0}, "PBEsol+SOC": {"no_result": "It ran out of memory."}}, "range_across_methods_as_percent_of_their_mean": 3.2, "what_it_adds_to_a_via_of_10_by_10_nm_in_r²SCAN_ohm": 26.8}, "adhesion": {"TaC | upper Ir": {"work_of_adhesion_J_m2": {"r²SCAN": 2.78, "PBEsol": 2.96, "RPBE": 2.2}, "work_functions_of_the_parted_faces_in_r²SCAN_eV": {"lower half": 3.51, "upper half": 5.55}}}, "with_copper_for_comparison": {"Cu(111) | 4 atomic planes of TaC(001) | Cu(111)": {"specific_resistance_fOhm_m2": {"r²SCAN": 2.02, "PBEsol": 1.99, "LAK": 2.07}, "work_of_adhesion_J_m2": {"r²SCAN": 1.88, "PBEsol": 2.13, "RPBE": 1.31}}}, "bonds_and_charges_in_r²SCAN": {"lower Ir | TaC": {"spacing_of_the_two_first_layers_A": 1.94, "their_ranges_of_heights_A": [0.15, 0.26], "pairs_of_the_two_materials": {"Ir-C": {"shortest_A": 2.0, "within_2.6_A": {"per_nm2": 10.3, "mean_A": 2.02}}, "Ir-Ta": {"shortest_A": 2.71, "within_3.43_A": {"per_nm2": 41.2, "mean_A": 2.91}}}, "atoms_at_the_interface": {"lower Ir": {"Ir": {"atoms": 10, "mean_bader_charge_e": -0.23}}, "TaC": {"Ta": {"atoms": 10, "mean_bader_charge_e": 1.97}, "C": {"atoms": 10, "mean_bader_charge_e": -1.74}}}}, "TaC | upper Ir": {"spacing_of_the_two_first_layers_A": 1.94, "their_ranges_of_heights_A": [0.26, 0.15], "pairs_of_the_two_materials": {"C-Ir": {"shortest_A": 2.0, "within_2.6_A": {"per_nm2": 10.3, "mean_A": 2.02}}, "Ta-Ir": {"shortest_A": 2.71, "within_3.43_A": {"per_nm2": 41.2, "mean_A": 2.91}}}, "atoms_at_the_interface": {"TaC": {"Ta": {"atoms": 10, "mean_bader_charge_e": 1.97}, "C": {"atoms": 10, "mean_bader_charge_e": -1.74}}, "upper Ir": {"Ir": {"atoms": 10, "mean_bader_charge_e": -0.23}}}}, "the leads' deeper relaxed planes": {"lower Ir": {"Ir": {"atoms": 30, "mean_bader_charge_e": -0.02}}, "upper Ir": {"Ir": {"atoms": 30, "mean_bader_charge_e": -0.02}}}, "net_bader_charge_e_per_nm2": {"lower Ir": -3.0, "TaC": 6.1, "upper Ir": -3.0}}, "notes": ["The given form has 5 atoms taken from each lead's perfect face. That takes diffusion, so a real interface needn't reach it. So PBEsol finds the two about tied. "], "structure": {"about": "The relaxed slab. Its first 30 atoms and its next 30 are perfect crystal, which the lower and the upper lead continue.", "cell_A": [[9.8609, 0.0, 0.0], [0.2514, 9.856, 0.0], [0.0, 0.0, 43.0]], "atoms_A": [["Ir", 3.317, 3.278, 8.713], ["Ir", 4.042, 5.906, 8.713], ["Ir", 4.766, 8.535, 8.713], ["Ir", 5.239, 1.307, 8.713], ["Ir", 5.964, 3.935, 8.713], ["Ir", 6.688, 6.563, 8.713], ["Ir", 7.413, 9.192, 8.713], ["Ir", 7.886, 1.964, 8.713], ["Ir", 8.61, 4.592, 8.713], ["Ir", 9.335, 7.22, 8.713], ["Ir", 9.808, -0.007, 8.713], ["Ir", 0.671, 2.621, 8.713], ["Ir", 1.396, 5.249, 8.713], ["Ir", 2.12, 7.878, 8.713], ["Ir", 2.593, 0.65, 8.713], ["Ir", 2.915, 4.808, 6.5], ["Ir", 3.639, 7.436, 6.5], ["Ir", 4.112, 0.208, 6.5], ["Ir", 4.837, 2.836, 6.5], ["Ir", 5.561, 5.465, 6.5], ["Ir", 6.285, 8.093, 6.5], ["Ir", 6.759, 0.865, 6.5], ["Ir", 7.483, 3.494, 6.5], ["Ir", 8.207, 6.122, 6.5], ["Ir", 8.932, 8.75, 6.5], ["Ir", 9.405, 1.522, 6.5], ["Ir", 0.268, 4.151, 6.5], ["Ir", 0.993, 6.779, 6.5], ["Ir", 1.717, 9.407, 6.5], ["Ir", 2.19, 2.179, 6.5], ["Ir", 6.605, 3.361, 32.512], ["Ir", 7.329, 5.989, 32.512], ["Ir", 8.053, 8.617, 32.512], ["Ir", 8.527, 1.389, 32.512], ["Ir", 9.251, 4.018, 32.512], ["Ir", 9.975, 6.646, 32.512], ["Ir", 0.839, 9.274, 32.512], ["Ir", 1.312, 2.046, 32.512], ["Ir", 2.036, 4.675, 32.512], ["Ir", 2.761, 7.303, 32.512], ["Ir", 3.234, 0.075, 32.512], ["Ir", 3.958, 2.703, 32.512], ["Ir", 4.683, 5.332, 32.512], ["Ir", 5.407, 7.96, 32.512], ["Ir", 5.88, 0.732, 32.512], ["Ir", 7.007, 1.831, 34.725], ["Ir", 7.732, 4.459, 34.725], ["Ir", 8.456, 7.087, 34.725], ["Ir", 9.181, 9.716, 34.725], ["Ir", 9.654, 2.488, 34.725], ["Ir", 0.517, 5.116, 34.725], ["Ir", 1.242, 7.745, 34.725], ["Ir", 1.715, 0.517, 34.725], ["Ir", 2.439, 3.145, 34.725], ["Ir", 3.164, 5.773, 34.725], ["Ir", 3.888, 8.402, 34.725], ["Ir", 4.361, 1.174, 34.725], ["Ir", 5.086, 3.802, 34.725], ["Ir", 5.81, 6.43, 34.725], ["Ir", 6.534, 9.059, 34.725], ["Ta", 4.747, 1.675, 17.223], ["Ta", 1.772, 2.647, 17.259], ["Ta", 8.761, 3.624, 17.218], ["Ta", 5.787, 4.621, 17.22], ["Ta", 2.917, 5.629, 17.23], ["Ta", 9.796, 6.624, 17.217], ["Ta", 6.928, 7.605, 17.232], ["Ta", 3.953, 8.587, 17.227], ["Ta", 0.977, 9.579, 17.258], ["Ta", 7.714, 0.678, 17.252], ["C", 3.808, 3.644, 17.292], ["C", 0.871, 4.646, 17.307], ["C", 7.822, 5.606, 17.309], ["C", 4.895, 6.611, 17.279], ["C", 1.955, 7.612, 17.325], ["C", 8.884, 8.584, 17.477], ["C", 5.953, 9.57, 17.338], ["C", 2.748, 0.688, 17.342], ["C", 9.669, 1.669, 17.475], ["C", 6.744, 2.641, 17.352], ["Ta", 3.813, 3.646, 19.457], ["Ta", 0.884, 4.631, 19.473], ["Ta", 7.81, 5.611, 19.474], ["Ta", 4.896, 6.601, 19.436], ["Ta", 1.943, 7.588, 19.456], ["Ta", 8.874, 8.578, 19.548], ["Ta", 5.947, 9.562, 19.475], ["Ta", 2.756, 0.705, 19.48], ["Ta", 9.671, 1.676, 19.563], ["Ta", 6.749, 2.666, 19.492], ["C", 2.885, 5.618, 19.42], ["C", 9.81, 6.6, 19.467], ["C", 6.879, 7.589, 19.472], ["C", 3.945, 8.578, 19.427], ["C", 1.013, 9.56, 19.503], ["C", 7.681, 0.693, 19.51], ["C", 4.755, 1.678, 19.458], ["C", 1.818, 2.663, 19.484], ["C", 8.745, 3.653, 19.477], ["C", 5.815, 4.635, 19.444], ["Ta", 2.895, 5.62, 21.661], ["Ta", 9.811, 6.591, 21.745], ["Ta", 6.871, 7.591, 21.749], ["Ta", 3.944, 8.574, 21.677], ["Ta", 1.014, 9.564, 21.769], ["Ta", 7.67, 0.695, 21.789], ["Ta", 4.756, 1.685, 21.751], ["Ta", 1.822, 2.666, 21.752], ["Ta", 8.753, 3.65, 21.767], ["Ta", 5.817, 4.63, 21.732], ["C", 1.944, 7.592, 21.721], ["C", 8.873, 8.575, 21.797], ["C", 5.939, 9.564, 21.752], ["C", 2.756, 0.696, 21.757], ["C", 9.681, 1.678, 21.804], ["C", 6.751, 2.661, 21.78], ["C", 3.821, 3.644, 21.747], ["C", 0.887, 4.634, 21.74], ["C", 7.811, 5.618, 21.766], ["C", 4.885, 6.603, 21.714], ["Ta", 1.98, 7.573, 23.966], ["Ta", 8.865, 8.565, 23.997], ["Ta", 5.89, 9.548, 23.993], ["Ta", 2.77, 0.672, 24.007], ["Ta", 9.649, 1.668, 23.995], ["Ta", 6.779, 2.675, 24.004], ["Ta", 3.805, 3.673, 24.006], ["Ta", 0.934, 4.65, 23.964], ["Ta", 7.82, 5.621, 24.001], ["Ta", 4.853, 6.618, 23.972], ["C", 1.002, 9.54, 23.899], ["C", 7.671, 0.685, 23.946], ["C", 4.745, 1.691, 23.916], ["C", 1.834, 2.651, 23.917], ["C", 8.758, 3.653, 23.933], ["C", 5.822, 4.655, 23.872], ["C", 2.897, 5.627, 23.749], ["C", 9.818, 6.609, 23.882], ["C", 6.865, 7.583, 23.886], ["C", 3.934, 8.569, 23.747], ["Ir", 3.917, 8.583, 25.767], ["Ir", 4.918, 2.044, 25.909], ["Ir", 5.78, 4.824, 25.885], ["Ir", 6.699, 7.583, 25.891], ["Ir", 7.405, 0.503, 25.921], ["Ir", 9.101, 3.819, 25.908], ["Ir", 0.162, 6.598, 25.885], ["Ir", 1.076, 9.365, 25.897], ["Ir", 2.844, 5.602, 25.772], ["Ir", 1.668, 2.315, 25.913], ["Ir", 5.78, 6.4, 28.098], ["Ir", 6.521, 9.055, 28.082], ["Ir", 6.962, 1.833, 28.097], ["Ir", 7.682, 4.442, 28.054], ["Ir", 8.429, 7.082, 28.033], ["Ir", 9.187, 9.727, 28.046], ["Ir", 9.66, 2.501, 28.077], ["Ir", 0.472, 5.127, 28.055], ["Ir", 1.2, 7.765, 28.083], ["Ir", 1.707, 0.553, 28.107], ["Ir", 2.433, 3.161, 28.187], ["Ir", 3.151, 5.771, 28.211], ["Ir", 3.867, 8.377, 28.219], ["Ir", 4.324, 1.122, 28.2], ["Ir", 5.036, 3.757, 28.124], ["Ir", 6.207, 4.885, 30.326], ["Ir", 6.931, 7.518, 30.318], ["Ir", 7.401, 0.296, 30.314], ["Ir", 8.12, 2.921, 30.291], ["Ir", 8.843, 5.55, 30.284], ["Ir", 9.566, 8.172, 30.287], ["Ir", 0.177, 0.936, 30.302], ["Ir", 0.9, 3.574, 30.321], ["Ir", 1.628, 6.209, 30.315], ["Ir", 2.348, 8.841, 30.33], ["Ir", 2.829, 1.624, 30.347], ["Ir", 3.566, 4.244, 30.348], ["Ir", 4.306, 6.852, 30.351], ["Ir", 5.023, 9.466, 30.335], ["Ir", 5.476, 2.247, 30.338], ["Ir", 8.901, 8.569, 15.458], ["Ir", 7.648, 5.252, 15.316], ["Ir", 6.787, 2.473, 15.34], ["Ir", 6.119, 9.569, 15.334], ["Ir", 5.162, 6.793, 15.304], ["Ir", 3.466, 3.477, 15.316], ["Ir", 2.544, 0.698, 15.339], ["Ir", 1.881, 7.787, 15.328], ["Ir", 9.722, 1.694, 15.452], ["Ir", 1.038, 4.982, 15.312], ["Ir", 6.789, 0.896, 13.127], ["Ir", 6.3, 8.097, 13.143], ["Ir", 5.608, 5.464, 13.128], ["Ir", 4.886, 2.855, 13.171], ["Ir", 4.14, 0.215, 13.192], ["Ir", 3.633, 7.426, 13.179], ["Ir", 2.909, 4.796, 13.148], ["Ir", 2.237, 2.169, 13.169], ["Ir", 1.759, 9.387, 13.142], ["Ir", 1.001, 6.743, 13.118], ["Ir", 0.276, 4.135, 13.038], ["Ir", 9.419, 1.526, 13.014], ["Ir", 8.954, 8.776, 13.006], ["Ir", 8.245, 6.174, 13.026], ["Ir", 7.533, 3.539, 13.101], ["Ir", 6.362, 2.411, 10.898], ["Ir", 5.889, 9.634, 10.907], ["Ir", 5.168, 7.001, 10.911], ["Ir", 4.449, 4.375, 10.934], ["Ir", 3.726, 1.746, 10.941], ["Ir", 3.254, 8.98, 10.938], ["Ir", 2.531, 6.36, 10.923], ["Ir", 1.808, 3.722, 10.904], ["Ir", 1.08, 1.087, 10.91], ["Ir", 0.611, 8.312, 10.894], ["Ir", 9.74, 5.672, 10.878], ["Ir", 9.003, 3.052, 10.878], ["Ir", 8.263, 0.444, 10.875], ["Ir", 7.798, 7.686, 10.89], ["Ir", 7.092, 5.049, 10.887]]}, "run_times": ["r²SCAN relaxation of a bulk crystal, in our DFT code (1 atoms): 6 s on 8 vCPUs (AMD EPYC).", "r²SCAN relaxation of a bulk crystal, in our DFT code (2 atoms): 8 s on 16 vCPUs (Intel Xeon).", "r²SCAN relaxation of the bulk crystals on their common plane lattice, in our DFT code (1 atoms): 120 s on 16 vCPUs (Intel Xeon).", "search for the stack's forms with the learned potentials PET-MAD-XS and PET-MAD, 4 runs (230 atoms): 1,483 to 2,037 s each on 16 vCPUs (AMD EPYC, Intel Xeon).", "r²SCAN relaxation of the stack, in our DFT code, in which at least one calculation stopped for want of memory, 6 runs (225 to 230 atoms): 1,902 to 3,086 s each on 32 vCPUs (AMD EPYC, Intel Xeon).", "r²SCAN relaxation of the stack, in our DFT code, 23 runs (220 to 230 atoms): 91 to 265 s each on one H100.", "r²SCAN single point of a strained bulk crystal, in our DFT code (1 atoms): 212 s on 16 vCPUs (Intel Xeon).", "search at one count of a lead's atoms with the learned potentials PET-MAD-XS and PET-MAD, 20 runs (217 to 233 atoms): 184 to 1,521 s each on 16 vCPUs (AMD EPYC, Intel Xeon).", "r²SCAN single point, in our DFT code, 4 runs (75 to 225 atoms): 69 to 226 s each on one H100.", "r²SCAN relaxation of one of the parted halves, in our DFT code, 2 runs (75 to 150 atoms): 17 to 66 s each on one H100.", "PBEsol relaxation of a bulk crystal, in our DFT code (1 atoms): 5 s on 8 vCPUs (AMD EPYC).", "PBEsol single point, in our DFT code, 4 runs (75 to 225 atoms): 39 to 139 s each on one H100.", "RPBE relaxation of a bulk crystal, in our DFT code (1 atoms): 5 s on 8 vCPUs (AMD EPYC).", "RPBE single point, in our DFT code, 4 runs (75 to 225 atoms): 37 to 127 s each on one H100.", "r²SCAN single point, in our DFT code, in which at least one calculation stopped for want of memory: 1,637 s on 16 vCPUs (Intel Xeon).", "PBEsol single point, in our DFT code, in which at least one calculation stopped for want of memory: 159 s on 16 vCPUs (AMD EPYC).", "RPBE single point, in our DFT code, in which at least one calculation stopped for want of memory: 713 s on 16 vCPUs (Intel Xeon).", "PBEsol single point of a strained bulk crystal, in our DFT code (1 atoms): 63 s on 16 vCPUs (Intel Xeon 6975P-C).", "RPBE single point of a strained bulk crystal, in our DFT code (1 atoms): 97 s on 16 vCPUs (Intel Xeon).", "r²SCAN transmission in our DFT code, 2 runs (370 to 375 atoms): 296 to 297 s each on one H100.", "PBEsol transmission in our DFT code, 2 runs (370 to 375 atoms): 206 to 207 s each on one H100.", "LAK transmission in our DFT code, 2 runs (370 to 375 atoms): 307 to 333 s each on one H100.", "transmission in our DFT code, with no result as it ran out of memory, 2 runs: 125 to 126 s each on one H100.", "PBEsol+SOC transmission in our DFT code, in which at least one calculation stopped for want of memory, 2 runs: 6 to 7 s each on 32 vCPUs (AMD EPYC, Intel Xeon)."]}